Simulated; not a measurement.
{"formula": "ZnGa2Se4", "space_group": "I-4", "property": "point defect", "of": {"defect": "interstitial Ga"}, "method": {"name": "r²SCAN supercell at one k-point, searched from several starting structures in PBEsol, corrected for its size, and set against HSE06's band edges", "program": "VASP 6.6.1, with our DFT code for the band edges and the permittivity, and pydefect 0.10.1 for the correction", "known_error": "This sort of defect wasn't checked systematically, but donors' levels deeper than 0.1 eV were 0.4 eV from measured ones on average, and anion vacancies' 0.6 eV; formation energies were 0.5 eV off for Schottky and Frenkel pairs, nearly all in halides, and a like calculation of neutral oxygen vacancies was 0.8 eV off."}, "notes": ["Charges from +3 to −1 were calculated, in a supercell of 56 atoms whose images lie 11.1 Å apart. There, at one mean-value k-point, away from Γ, VASP relaxed 25 defect structures with PBEsol, and then, with r²SCAN, the best at each charge that the defect held. A relaxation stops, often at its first step in the second functional, once it is predicted to gain under 4 meV more in the first or 8 meV in the second, and that gain is counted. One that runs out of steps may have up to 50 meV left. The size correction (after Kumagai and Oba) uses a static permittivity of 9.6 to 10.1 by axis.", "The remaining notes are on the crystal's structure and ground state.", "The gap in r²SCAN is typically 20 to 30% too narrow, by our tests."], "caution": "Some of these results are doubtful; see the notes after them.", "structure": {"cell": {"a": 5.569, "c": 10.929}, "sites": [["Zn", "2a", 0, 0, 0], ["Ga", "2b", 0, 0, 0.5], ["Ga", "2c", 0, 0.5, 0.25], ["Se", "8g", 0.2362, 0.257, 0.6322]], "relaxed_in": "r²SCAN", "starting_structure": "a calculated one from the Materials Project"}, "values": {"host_band_gap_eV": 2.52, "stable_charges": [3, 1, 0], "further_charges_may_be_stable": true, "transition_levels": [{"charges": "+3/+1", "above_valence_band_eV": 1.62, "below_conduction_band_eV": 0.9}, {"charges": "+1/0", "above_valence_band_eV": null, "below_conduction_band_eV": null}], "formation_energy_with_fermi_level_at_valence_band_top_eV": {"+3": -2.35, "+1": 0.9, "0": 3.35, "-1": 6.02}, "formation_energy_with_fermi_level_in_mid_gap_eV": 1.43, "growth_for_these_energies": {"favours_the_defect": "most", "chemical_potentials_from_elements_at_0_K_eV": {"Ga": -0.45}, "in_equilibrium_with": ["solid ZnSe from the Materials Project", "solid GaSe from the Materials Project"]}, "opposite_growth": {"chemical_potentials_from_elements_at_0_K_eV": {"Ga": -1.85}, "in_equilibrium_with": ["elemental Se", "solid ZnSe from the Materials Project"], "adds_to_formation_energy_eV": 1.4}, "unpaired_electrons": {"+3": 0, "+1": 0, "0": 1}}, "ground_state": {"method": "r²SCAN", "program": "our DFT code", "energy_above_hull_meV_per_atom": 0, "magnetic_order": "none"}, "notes_on_the_results": {"notes": ["Aligned by the mean electrostatic potential, HSE06's valence-band top lies 0.28 eV below r²SCAN's, and its conduction-band bottom 0.21 eV above r²SCAN's, whose gap is 2.02 eV with the supercell's settings. Unless it is said below, a deep level stays put while those edges move, so its depth changes by that edge's shift.", "The level (+3/+1) takes more than one electron at once, but there the charge +2 lies 0.09 eV higher with its electron self-trapped (and its self-interaction taken out), so near that a negative U isn't shown. It isn't known whether the defect can turn negative.", "At a charge of +3, it has 4 Se at 2.41 to 2.49 Å, and one Zn atom has moved 3.9 Å away from it. At a charge of +1, it has 3 Se at 2.58 to 2.62 Å, 1 Zn at 2.83 Å and 2 Ga at 2.89 to 2.95 Å. At a charge of 0, with one unpaired electron, it has 3 Se at 2.58 to 2.63 Å, 2 Ga at 2.59 to 2.93 Å and 1 Zn at 2.84 Å.", "From its element at 0 K, whatever else that would form, it costs 0.45 eV less.", "The following capture's numbers are only for information, and aren't settled, since one of its two states is never stable. At a charge of +2 the defect can capture a hole from the valence-band top, which frees 1.71 eV. Its luminescence isn't settled, since the defect has no clear centre, which the size correction needs for a change of charge with the atoms held, so these numbers are only for information. The atoms then move, and give 0.65 eV to phonons, so the emission peaks at 1.06 eV. Of that relaxation, 0.05 eV is the correction for the cell's size, mostly for the ions' polarisation beyond it. The motion and its forces are only those within the cell. By the forces that set off that motion, the phonons' mean energy is 21 meV, and so the Huang–Rhys factor is 30. That makes the band 0.28 eV wide at half its height in the cold, and 0.44 eV at 300 K. The two states' parabolas cross 0.44 eV up, which is the classical barrier to capture without light. Any error in HSE06's gap passes into these energies. This capture is at the level (+3/+2), 1.71 eV above the valence-band top and 0.81 eV below the conduction-band bottom. That isn't among the levels above, since the state at a charge of +2 misses being stable by 0.09 eV where it comes nearest. In that state the electron traps itself. 34% of its orbital is on one Ga, with 46% in all on four Se nearby. The Ga's 4 bonds to Se, of 2.41 to 2.49 Å, lengthen by between 0.16 and 0.19 Å. Stiff modes rule the phonons' mean energy, so the Huang–Rhys factor is a lower bound. In our tests in GaN, this method's emission peaks were 0.15 to 0.9 eV too low.", "At charges of +3, +1 and −1, eight of the structures began with this Ga exchanged with a nearby Zn. Low-lying results were relaxed at neighbouring charges too. The promising ones were relaxed with r²SCAN too, and were to count only where they lay over 0.05 eV below the best other structure. In VASP's runs with r²SCAN, those led to a lower structure than the rest of the search did, by 0.37 eV at +3. At +3 this Ga has taken the place of one Zn, and lies 0.10 Å from that site. So the defect is there really Ga on Zn's site, with an interstitial Zn 4.00 Å away. At +3 that Zn has 4 Se at 2.42 to 2.47 Å. No barrier between the forms was calculated, so a higher one may persist, with other levels. Not every stable charge has that form, and a level between two forms holds only in equilibrium, since the atoms have to change places. At −1 a structure with this Ga on Zn's site and one with it as an ordinary interstitial are about equally low, so which of them the defect takes is uncertain. The distortions that might trap a carrier at +3 were sought only on the Ga and the atoms nearest it, which needn't include the displaced Zn. Once this Ga has the site of one Zn, and that atom lies about 4.3 Å away or more, the two are taken as separate defects, and aren't counted here. In PBEsol such a pair lies below the structure that is counted, by about 0.1 eV at +3, with the Zn 6.8 Å away. So there, and perhaps at other charges, the defect is only metastable. Once it has parted, its energies, levels and stable charges would be those two defects', and not these.", "Where this defect's charge is +3 or +2, an atom has left its site, or a carrier lies some way off, so the defect has no clear centre. The size correction's point charge is then put at whichever of several places, among the defect's parts, makes the correction largest. One point charge describes so extended a defect only roughly, so those energies and their levels are less sure.", "With the Fermi level at the valence-band top, the formation energy is −0.64 eV at a charge of +2. By these runs that charge is never stable.", "With the Fermi level less than 0.78 eV above the valence-band top its energy is below zero, so it would form until it had pushed the Fermi level back.", "The size correction reaches 1.9 eV, so the energy at a charge of +3 is less sure. Each charge's spin was chosen at a k-point that splits degenerate levels, and in PBEsol unless another came close there, so a higher one may be the true one. Only its likeliest places were calculated, so a lower one may have been missed. Only the nearest neighbours are listed, so longer bonds may be left out. HSE06 often makes so wide a gap too narrow, by a few tenths of an eV or, in the widest, by over 2 eV, so levels may lie further from one edge or both than is given, and one just inside the true gap may be missed. The edges' error also passes into the formation energies of charged states, and of those with a shallow or localised carrier.", "At some charges this defect may be lower with a carrier that traps itself beside it, since such a trap wasn't sought at every charge. So the values that this is likeliest to change aren't given, and the others are for the structures that were found."]}, "run_times": {"this_property": ["Our DFT code, r²SCAN single point (7 atoms, 4×4×4 k-mesh): 7 s on 4 vCPUs (AMD EPYC).", "Our DFT code, HSE06 single point with band energies (7 atoms, 4×4×4 k-mesh, bands at 2 k-points): 37 s on 16 vCPUs (AMD EPYC).", "Our DFT code, r²SCAN single point with band energies (7 atoms, 128 k-points, bands at 4 k-points): 13 s on 4 vCPUs (AMD EPYC).", "Our DFT code, r²SCAN DFPT Γ-point phonons, permittivity and Born charges with their ground state (7 atoms, 5×5×5 k-mesh, further k-points of its own for the field's response): 41 s on 16 vCPUs (AMD EPYC).", "pydefect, finite-size charge corrections, 32 runs: 2 to 5 s each on 4 vCPUs, summing to 86 s.", "Its runs, timed or not, include those on the perfect crystal, and any on an element, but not those behind its hull of competing phases."]}}